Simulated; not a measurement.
{"formula": "LiCaGe", "space_group": "Pnma", "property": "orbital make-up of the electronic states", "method": {"name": "r²SCAN, with Löwdin's projections of the states", "program": "our DFT code", "known_error": "In our tests on 61 crystals, our DFT code and VASP agreed within 0.05 eV on a centre and 1 point on a share nine times in ten, but another choice of orbitals often changes a share by 10 to 60% of itself, and typically moves a centre by 0.1 eV, or by 0.3 for an early metal's d and 0.7 for a metal's p."}, "notes": ["Our DFT code projects the states on free atoms' orbitals, made orthogonal by Löwdin's method, and our own script averages over energy, so counts and shares are approximate.", "A shell's centre is the mean energy of the middle 80% of its filled states, over all its element's atoms, and its marks are the means around their 10% and 90% points. Its count includes its share of the bonds, so a formally empty shell has one too.", "Energies are from the Fermi level, and states are counted down to −17 eV. A shell may have gaps between its marks, so its centre is a mean and needn't be a level. Weight in a distant band can pull a mark far out, and the centre too.", "Densities of states are of both spins, and are converged to about 5%, except beside narrow peaks and in dips. Those at the Fermi level are averaged over about 0.1 eV, so beside a steep edge they take in its tail.", "The rest of the states lies in shells that aren't named, such as most elements' outer s, or in no orbital, as between the atoms. Most metals' empty p shells aren't projected on, so their neighbours' counts and shares take in part of that weight.", "The empty d shell of Ca is projected on for the shares, and not for the counts.", "The d shell of Ca is wide enough to take in part of the neighbours' states, so its weight at the Fermi level can be too high."], "caution": "The crystal's structure or ground state is in some doubt; see the notes after the results.", "values": {"filled_shells": {"Ge 4s": {"electrons_per_atom": 1.7, "centre_eV": -7.57, "lower_mark_eV": -8.1, "upper_mark_eV": -6.1}, "Ge 4p": {"electrons_per_atom": 4.0, "centre_eV": -1.14, "lower_mark_eV": -2.4, "upper_mark_eV": -0.2}}, "states_at_the_fermi_level_per_eV_per_atom": 0.58, "mean_states_per_eV_per_atom_in_ranges_from_the_fermi_level": {"−1.5 to 0 eV": 0.7, "−0.3 to 0 eV": 0.71, "0 to 0.3 eV": 0.51, "0 to 1.5 eV": 0.22}, "shares_at_the_fermi_level_percent": {"Ge 4p": 69, "Ca 3d": 26, "Ge 4s": 1, "the rest": 5}, "states_at_the_fermi_level_per_eV_per_atom_of_its_element": {"Ca 3d": 0.45, "Ge 4s": 0.013, "Ge 4p": 1.19}}, "structure": {"cell": {"a": 7.227, "b": 4.497, "c": 7.936}, "sites": [["Li", "4c", 0.1722, 0.25, 0.0775], ["Ca", "4c", 0.0041, 0.25, 0.7056], ["Ge", "4c", 0.2914, 0.25, 0.4081]], "relaxed_in": "r²SCAN", "starting_structure": "a calculated one from the Materials Cloud three-dimensional crystals database, as copied in the data set Massive Atomic Diversity"}, "ground_state": {"method": "r²SCAN", "program": "our DFT code", "energy_above_hull_meV_per_atom": 70, "magnetic_order": "none"}, "notes_on_the_results": {"notes": ["Within 1.5 eV of the Fermi level the density of states, per eV and atom and averaged over about 0.1 eV, is highest (0.91) at −0.60 eV. It stays above half of that from −1.38 to +0.33 eV. Unaveraged, it is under 0.002, as in a gap or a very light band, from about +1.38 to +1.68 eV.", "The remaining notes are on the crystal's structure and ground state.", "Another structure of this formula, one built by analogy with a form of LiCaSn, in space group P-6m2, lies 41 meV per atom below the crystal."]}, "run_times": {"this_property": ["Our DFT code, r²SCAN single point with density of states, 2 runs (12 atoms, 200 k-points, 1,215-point k-mesh for the density of states): 22 to 27 s each on 16 vCPUs (AMD EPYC).", "Of these, the runs added for the analysis of the shells (methods run: r²SCAN) used 7.2 vCPU-minutes.", "Of these, the runs added for the analysis of the Fermi level (methods run: r²SCAN) used 5.9 vCPU-minutes.", "A calculation may also rest on runs that weren't added for it."]}}